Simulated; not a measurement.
{"formula": "CoRhAl2", "space_group": "P4/mmm", "property": "altermagnetism and spin splitting", "method": {"name": "r²SCAN", "program": "dft", "known_error": "Its classing of a given order agreed with a second analysis for all 137 antiferromagnets in our tests, so it is as sure as the calculated order and structure."}, "notes": ["The remaining notes are on the crystal's structure and ground state.", "r²SCAN puts the magnetic metals Cr, Fe and Co too low in energy beside many of their compounds, so one that has been made can seem unstable, most of all where that element is among its competing phases.", "r²SCAN can give a metal moments that are too large, or that the real one lacks, and can choose the wrong order."], "caution": "The crystal's structure or ground state is in some doubt; see the notes after the results.", "structure": {"cell": {"a": 4.151, "c": 2.9}, "sites": [["Co", "1a", 0, 0, 0], ["Rh", "1c", 0.5, 0.5, 0], ["Al", "2e", 0, 0.5, 0.5]], "relaxed_in": "r²SCAN", "starting_structure": "a calculated one from the Alexandria database"}, "values": {"is_altermagnet": false, "largest_spin_moment_within_a_sphere_μB": 1.01}, "ground_state": {"method": "r²SCAN", "program": "dft", "energy_above_hull_meV_per_atom": 22, "magnetic_order": "antiferromagnetic"}, "notes_on_the_results": {"notes": ["In the calculated order, spins are opposed in all of the Co–Co pairs at 2.90 Å and in all at 4.15 Å. The real crystal's pattern can be another.", "It isn't an altermagnet, since a translation takes one spin's atoms to the other's, which makes the two spins' bands the same at every k-point. None of the orders that were searched is one.", "The remaining notes are on the crystal's structure and ground state.", "Another structure of this formula, one from Alexandria in space group P4/mmm too but with its atoms arranged differently, lies 14 meV per atom below the crystal."]}}